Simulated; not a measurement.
{"formula": "NbRhPt14", "space_group": "P4/mmm", "property": "plasma frequency and Fermi velocity", "method": {"name": "r²SCAN", "program": "The DFT code and BoltzTraP2 26.3.1", "known_error": "In our tests on 28 metals, its plasma frequencies missed the measured ones by 13% in the median and were mostly too high, most of all in the magnets Fe and FeSn, at 1.7 and 2.6 times the measured."}, "notes": ["BoltzTraP2 interpolated the bands from 3600 irreducible k-points. The sums over the Fermi surface are at 300 K, without spin–orbit coupling. The plasma frequency is Drude's, unscreened. All electrons are taken to have one mean free path λ, which isn't calculated. Correlations that make electrons heavier are left out.", "These are the figures of the magnetic order that is given, and can change much with that order."], "caution": "The crystal's structure or ground state is in some doubt; see the notes after the results.", "values": {"plasma_frequency_eV": 4.97, "rms_fermi_velocity_1e5_m_per_s": 3.35, "resistivity_times_mean_free_path_1e-16_ohm_m2": 7.39, "lowest_plasma_frequency_eV": 4.42, "highest_plasma_frequency_eV": 5.22, "resistivity_times_mean_free_path_along_best_axis_1e-16_ohm_m2": 6.91, "resistivity_times_mean_free_path_along_worst_axis_1e-16_ohm_m2": 8.6, "spin_polarisation_of_current_percent": -1}, "structure": {"cell": {"a": 5.571, "c": 7.884}, "sites": [["Nb", "1a", 0, 0, 0], ["Rh", "1c", 0.5, 0.5, 0], ["Pt", "1b", 0, 0, 0.5], ["Pt", "1d", 0.5, 0.5, 0.5], ["Pt", "2e", 0, 0.5, 0.5], ["Pt", "2f", 0, 0.5, 0], ["Pt", "8r", 0.2494, 0.2494, 0.2438]], "relaxed_in": "r²SCAN", "starting_structure": "a calculated one from the Alexandria database"}, "ground_state": {"method": "r²SCAN", "program": "dft", "energy_above_hull_meV_per_atom": 34, "magnetic_order": "ferromagnetic", "kind_of_order_is_decided_in_this_method": false}, "notes_on_the_results": {"notes": ["The plasma frequency is 5.22 eV in the ab plane and 4.42 along c, with a root mean square of 4.97.", "The resistivity times λ is 6.91 × 10⁻¹⁶ Ω m² in the ab plane and 8.60 along c, with a harmonic mean of 7.39.", "The mean plasma frequency is 3.49 eV for the majority spin and 3.53 eV for the minority spin, which add in squares. In these sums the two spins have 0.60 and 0.68 states per eV and atom, with root-mean-square velocities of 3.43 and 3.27 × 10⁵ m/s. With one relaxation time, the current's spin polarisation is 1%, in favour of the minority spin.", "The remaining notes are on the crystal's structure and ground state.", "The magnetic order is undecided, since the lowest states are too close to rank with confidence. DFT often gives a metal weak moments that the real one lacks, so this one's may not be real.", "The moments vanish in a run with spin–orbit coupling, so the magnetic order that is given may exist only without it."]}, "run_times": {"this_property": ["r²SCAN single point with band energies, 32 runs (16 atoms, 864 k-points, spin-polarised): from 73 s (bands at 280 k-points) to 3.2 min (bands at 160 k-points) on 16 vCPUs (Intel Xeon), summing to 65 min.", "BoltzTraP2, band interpolation and Boltzmann transport, 5 runs (16 atoms, 38 bands): from 5 s (40 irreducible k-points) to 29 s (1,404 irreducible k-points) on 4 vCPUs (AMD EPYC), summing to 61 s.", "BoltzTraP2, band interpolation and Boltzmann transport (16 atoms, 38 bands, 3,600 irreducible k-points): 2.6 min on 32 vCPUs (AMD EPYC).", "Together these used 19 vCPU-hours."]}}